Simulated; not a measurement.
{"series": "Wet etching by HBr, with 3 further water molecules: M(OH)₂(H₂O)–AsH₂", "what_changes": "the element M", "about": "These values are gathered from the members' own records, and the series may have further members that aren't given here. A pair of members is compared in the methods that have both. The methods disagree on it if two put it in opposite orders, each by more than any stated margin, and it's otherwise too close to tell if one is within that margin. Signs are counted likewise. A percentage is null where the mean size is within the margin. Agreement between methods doesn't show that they're right.", "quantities": [{"quantity": "the free-energy barrier at 25 °C, in kJ/mol, as the largest rise from the separate reactants, their complex or an intermediate", "methods_and_checks": ["Each cluster is a free molecule, whose name gives the bond that breaks after a dash, or as atoms 1 and 2 of its SMILES, and one step's rate isn't a film's etch rate. The functionals' values are def2-TZVPD single points by PySCF 2.15.1, in SMD water unless another continuum is named, on B3LYP-D4's structures, which a learned potential proposed, and with B3LYP-D4's vibrations. Any CCSD(T) is Psi4 1.11's DLPNO, with MP2's correction to the basis limit and ωB97M-V's solvation. The separate reactants are the cluster alone, and the etchant with its waters, each at 1 mol/L but for water, which is pure. Every method's barrier is along the path whose top is the lowest found by ωB97M-V, though it may start from a minimum beside that path, and every method's highest free energy is on that same path, which needn't be the lowest by the other methods. These calculations missed their check against measurements. ωB97M-V's barriers are 13 kJ/mol (17%) off on average for molecules in water, and order 49 of 53 clearly different pairs rightly, but its differences are about as far off as the measured ones are large. Against films' etch rates it's 27 kJ/mol (30%) off for Si, Ge and their compounds, and 44 (54%) too low for metals' oxides. It orders only 24 of 35 clear pairs of films rightly, and wrongly makes nitride faster than silica in dilute HF, and Ge slower than Si in H₂O₂.", "A metal starts with at most four neighbours here, fewer than it has in many solids, and so may react far more easily than its film. Its levels include its uptake of water, which is taken to be fast, so they aren't like for like with a nonmetal's. It can take up only the case's own few waters, which it shares with any second metal, so it may still have too few.", "The etchant's parts start together, and the cost of bringing them together from a dilute bath is left out."], "members": [{"member": "Al(OH)₂(H₂O)–AsH₂", "note": "Direct. Its zero leaves out the coming together of Br⁻ and H₃O⁺ from a dilute bath, whose free energy is +25 kJ/mol by ωB97M-V at 1 mol/L, from three waters round each.", "ωB97M-V": 52.3, "PBE0-D3(BJ)": 34.4, "r²SCAN-D4": 40.1, "LC-ωPBE-D3(BJ)": 40.1, "ωB97M-V in C-PCM": 62.0}, {"member": "Ga(OH)₂(H₂O)–AsH₂", "note": "Binding first. Its zero leaves out the coming together of Br⁻ and H₃O⁺ from a dilute bath, whose free energy is +25 kJ/mol by ωB97M-V at 1 mol/L, from three waters round each.", "ωB97M-V": 78.7, "PBE0-D3(BJ)": 68.9, "r²SCAN-D4": 65.3, "LC-ωPBE-D3(BJ)": 65.3, "CCSD(T)": 84.8, "ωB97M-V in C-PCM": 90.7}, {"member": "In(OH)₂(H₂O)–AsH₂", "note": "Binding first. Its zero leaves out the coming together of Br⁻ and H₃O⁺ from a dilute bath, whose free energy is +25 kJ/mol by ωB97M-V at 1 mol/L, from three waters round each.", "ωB97M-V": 102.7, "PBE0-D3(BJ)": 93.8, "r²SCAN-D4": 90.3, "LC-ωPBE-D3(BJ)": 86.9, "CCSD(T)": 108.5, "ωB97M-V in C-PCM": 117.8}], "agreement": {"margin": 4.0, "all methods": {"on_each_member's_sign": {"agree": 3, "disagree": 0}, "on_each_pair's_order": {"agree": 3, "disagree": 0}}, "PBE0-D3(BJ) against ωB97M-V": {"on_each_member's_sign": {"agree": 3, "disagree": 0}, "on_each_pair's_order": {"agree": 3, "disagree": 0}, "mean_difference": -12.2, "mean_absolute_difference_as_percent_of_the_mean_size": 15.7, "mean_absolute_difference_in_changes_between_members_as_percent_of_their_mean_size": 17.9}, "r²SCAN-D4 against ωB97M-V": {"on_each_member's_sign": {"agree": 3, "disagree": 0}, "on_each_pair's_order": {"agree": 3, "disagree": 0}, "mean_difference": -12.7, "mean_absolute_difference_as_percent_of_the_mean_size": 16.3, "mean_absolute_difference_in_changes_between_members_as_percent_of_their_mean_size": 2.4}, "LC-ωPBE-D3(BJ) against ωB97M-V": {"on_each_member's_sign": {"agree": 3, "disagree": 0}, "on_each_pair's_order": {"agree": 3, "disagree": 0}, "mean_difference": -13.8, "mean_absolute_difference_as_percent_of_the_mean_size": 17.7, "mean_absolute_difference_in_changes_between_members_as_percent_of_their_mean_size": 7.1}, "ωB97M-V in C-PCM against ωB97M-V": {"on_each_member's_sign": {"agree": 3, "disagree": 0}, "on_each_pair's_order": {"agree": 3, "disagree": 0}, "mean_difference": 12.3, "mean_absolute_difference_as_percent_of_the_mean_size": 15.7, "mean_absolute_difference_in_changes_between_members_as_percent_of_their_mean_size": 10.7}, "CCSD(T) against ωB97M-V": {"on_each_member's_sign": {"agree": 2, "disagree": 0}, "on_each_pair's_order": {"agree": 1, "disagree": 0}, "mean_difference": 5.95, "mean_absolute_difference_as_percent_of_the_mean_size": 6.6, "mean_absolute_difference_in_changes_between_members_as_percent_of_their_mean_size": 1.2}}}, {"quantity": "the path's highest free energy above the separate reactants at 25 °C, in kJ/mol", "methods_and_checks": ["Each cluster is a free molecule, whose name gives the bond that breaks after a dash, or as atoms 1 and 2 of its SMILES, and one step's rate isn't a film's etch rate. The functionals' values are def2-TZVPD single points by PySCF 2.15.1, in SMD water unless another continuum is named, on B3LYP-D4's structures, which a learned potential proposed, and with B3LYP-D4's vibrations. Any CCSD(T) is Psi4 1.11's DLPNO, with MP2's correction to the basis limit and ωB97M-V's solvation. The separate reactants are the cluster alone, and the etchant with its waters, each at 1 mol/L but for water, which is pure. Every method's barrier is along the path whose top is the lowest found by ωB97M-V, though it may start from a minimum beside that path, and every method's highest free energy is on that same path, which needn't be the lowest by the other methods. These calculations missed their check against measurements. ωB97M-V's barriers are 13 kJ/mol (17%) off on average for molecules in water, and order 49 of 53 clearly different pairs rightly, but its differences are about as far off as the measured ones are large. Against films' etch rates it's 27 kJ/mol (30%) off for Si, Ge and their compounds, and 44 (54%) too low for metals' oxides. It orders only 24 of 35 clear pairs of films rightly, and wrongly makes nitride faster than silica in dilute HF, and Ge slower than Si in H₂O₂.", "A metal starts with at most four neighbours here, fewer than it has in many solids, and so may react far more easily than its film. Its levels include its uptake of water, which is taken to be fast, so they aren't like for like with a nonmetal's. It can take up only the case's own few waters, which it shares with any second metal, so it may still have too few.", "The etchant's parts start together, and the cost of bringing them together from a dilute bath is left out."], "members": [{"member": "Al(OH)₂(H₂O)–AsH₂", "ωB97M-V": 26.3, "PBE0-D3(BJ)": 11.3, "r²SCAN-D4": 10.2, "LC-ωPBE-D3(BJ)": 15.7, "ωB97M-V in C-PCM": 25.0}, {"member": "Ga(OH)₂(H₂O)–AsH₂", "ωB97M-V": 34.0, "PBE0-D3(BJ)": 17.5, "r²SCAN-D4": 18.8, "LC-ωPBE-D3(BJ)": 18.5, "CCSD(T)": 38.5, "ωB97M-V in C-PCM": 33.4}, {"member": "In(OH)₂(H₂O)–AsH₂", "ωB97M-V": 28.3, "PBE0-D3(BJ)": 12.3, "r²SCAN-D4": 14.4, "LC-ωPBE-D3(BJ)": 11.2, "CCSD(T)": 31.2, "ωB97M-V in C-PCM": 26.6}], "agreement": {"margin": 4.0, "all methods": {"on_each_member's_sign": {"agree": 3, "disagree": 0}, "on_each_pair's_order": {"agree": 1, "disagree": 1, "too_close_to_tell": 1}}, "PBE0-D3(BJ) against ωB97M-V": {"on_each_member's_sign": {"agree": 3, "disagree": 0}, "on_each_pair's_order": {"agree": 2, "disagree": 0, "too_close_to_tell": 1}, "mean_difference": -15.8, "mean_absolute_difference_as_percent_of_the_mean_size": 53.6, "mean_absolute_difference_in_changes_between_members_as_percent_of_their_mean_size": 19.5}, "r²SCAN-D4 against ωB97M-V": {"on_each_member's_sign": {"agree": 3, "disagree": 0}, "on_each_pair's_order": {"agree": 2, "disagree": 0, "too_close_to_tell": 1}, "mean_difference": -15.1, "mean_absolute_difference_as_percent_of_the_mean_size": 51.0, "mean_absolute_difference_in_changes_between_members_as_percent_of_their_mean_size": 28.6}, "LC-ωPBE-D3(BJ) against ωB97M-V": {"on_each_member's_sign": {"agree": 3, "disagree": 0}, "on_each_pair's_order": {"agree": 1, "disagree": 0, "too_close_to_tell": 2}, "mean_difference": -14.4, "mean_absolute_difference_as_percent_of_the_mean_size": 48.8, "mean_absolute_difference_in_changes_between_members_as_percent_of_their_mean_size": 84.4}, "ωB97M-V in C-PCM against ωB97M-V": {"on_each_member's_sign": {"agree": 3, "disagree": 0}, "on_each_pair's_order": {"agree": 2, "disagree": 0, "too_close_to_tell": 1}, "mean_difference": -1.2, "mean_absolute_difference_as_percent_of_the_mean_size": 4.1, "mean_absolute_difference_in_changes_between_members_as_percent_of_their_mean_size": 14.3}, "CCSD(T) against ωB97M-V": {"on_each_member's_sign": {"agree": 2, "disagree": 0}, "on_each_pair's_order": {"agree": 1, "disagree": 0}, "mean_difference": 3.7, "mean_absolute_difference_as_percent_of_the_mean_size": 11.9, "mean_absolute_difference_in_changes_between_members_as_percent_of_their_mean_size": 28.1}}}, {"quantity": "the free energy of the whole reaction with the neutral reagent, between separate molecules with no explicit water at 25 °C, in kJ/mol", "methods_and_checks": ["Each cluster is a free molecule, whose name gives the bond that breaks after a dash, or as atoms 1 and 2 of its SMILES, and one step's rate isn't a film's etch rate. The functionals' values are def2-TZVPD single points by PySCF 2.15.1, in SMD water unless another continuum is named, on B3LYP-D4's structures, which a learned potential proposed, and with B3LYP-D4's vibrations. Any CCSD(T) is Psi4 1.11's DLPNO, with MP2's correction to the basis limit and ωB97M-V's solvation. The separate reactants are the cluster alone, and the etchant with its waters, each at 1 mol/L but for water, which is pure.", "Against eight measured equilibria, ωB97M-V's net reactions are 28 kJ/mol (109%) too favourable for the four in which HF replaces a borate's OH, and 6 (47%) off on average for the rest."], "members": [{"member": "Al(OH)₂(H₂O)–AsH₂", "ωB97M-V": -122.7, "PBE0-D3(BJ)": -115.1, "r²SCAN-D4": -121.2, "LC-ωPBE-D3(BJ)": -117.5, "CCSD(T)": -121.2, "ωB97M-V in C-PCM": -118.0}, {"member": "Ga(OH)₂(H₂O)–AsH₂", "ωB97M-V": -75.8, "PBE0-D3(BJ)": -71.7, "r²SCAN-D4": -75.6, "LC-ωPBE-D3(BJ)": -75.1, "CCSD(T)": -72.8, "ωB97M-V in C-PCM": -74.0}, {"member": "In(OH)₂(H₂O)–AsH₂", "ωB97M-V": -63.1, "PBE0-D3(BJ)": -58.4, "r²SCAN-D4": -61.9, "LC-ωPBE-D3(BJ)": -65.8, "CCSD(T)": -62.9, "ωB97M-V in C-PCM": -62.1}], "agreement": {"margin": 4.0, "all methods": {"on_each_member's_sign": {"agree": 3, "disagree": 0}, "on_each_pair's_order": {"agree": 3, "disagree": 0}}, "PBE0-D3(BJ) against ωB97M-V": {"on_each_member's_sign": {"agree": 3, "disagree": 0}, "on_each_pair's_order": {"agree": 3, "disagree": 0}, "mean_difference": 5.47, "mean_absolute_difference_as_percent_of_the_mean_size": 6.3, "mean_absolute_difference_in_changes_between_members_as_percent_of_their_mean_size": 5.9}, "r²SCAN-D4 against ωB97M-V": {"on_each_member's_sign": {"agree": 3, "disagree": 0}, "on_each_pair's_order": {"agree": 3, "disagree": 0}, "mean_difference": 0.967, "mean_absolute_difference_as_percent_of_the_mean_size": 1.1, "mean_absolute_difference_in_changes_between_members_as_percent_of_their_mean_size": 2.2}, "LC-ωPBE-D3(BJ) against ωB97M-V": {"on_each_member's_sign": {"agree": 3, "disagree": 0}, "on_each_pair's_order": {"agree": 3, "disagree": 0}, "mean_difference": 1.07, "mean_absolute_difference_as_percent_of_the_mean_size": 3.3, "mean_absolute_difference_in_changes_between_members_as_percent_of_their_mean_size": 13.3}, "CCSD(T) against ωB97M-V": {"on_each_member's_sign": {"agree": 3, "disagree": 0}, "on_each_pair's_order": {"agree": 3, "disagree": 0}, "mean_difference": 1.57, "mean_absolute_difference_as_percent_of_the_mean_size": 1.8, "mean_absolute_difference_in_changes_between_members_as_percent_of_their_mean_size": 4.7}, "ωB97M-V in C-PCM against ωB97M-V": {"on_each_member's_sign": {"agree": 3, "disagree": 0}, "on_each_pair's_order": {"agree": 3, "disagree": 0}, "mean_difference": 2.5, "mean_absolute_difference_as_percent_of_the_mean_size": 2.9, "mean_absolute_difference_in_changes_between_members_as_percent_of_their_mean_size": 6.2}}}]}